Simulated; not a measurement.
{"formula": "NbCoSn", "space_group": "F-43m", "property": "relaxed structure and formation energy", "method": {"name": "r²SCAN", "program": "dft", "known_error": "On alloys and other crystals with few anions or none in our tests, it missed measured formation enthalpies by 0.05 eV per atom and volumes by 1.5% on average. Its competing phases and elements may have used one too. Put on one zero, their energies agreed within 0.13 meV per atom in nine of ten, but about one magnetic run in fifty ended in another state."}, "notes": ["A learned potential took the relaxation's first steps, and DFT finished it. No distortion of lower symmetry was looked for, except any that an order of spins or orbitals brings, so the crystal may be unstable against one.", "The values with spin–orbit coupling rest on a further run, with no atom moved. All the others leave it out.", "The hull is built from a list of measured and predicted phases of these elements, in the same method. Most of those were relaxed by a learned potential and then loosely by DFT, which in a few left the potential's cell as it was.", "In our tests the cohesive energies of 22 transition metals missed by 0.4 eV per atom on average, and a compound carries its elements' errors in proportion.", "The relaxed crystal is itself among the listed phases, one from the Materials Project.", "r²SCAN puts the magnetic metals Cr, Fe and Co too low in energy beside many of their compounds, so one that has been made can seem unstable, most of all where that element is among its competing phases. In our tests, the formation energies of CoSb, Co₂P, Zr₂Co, HfCo₂, FeGe, FeSi and Cr₃Si lay about 0.1 to 0.2 eV per atom above measured ones, but those of Pt's alloys with Cr or Fe (CrPt₃, FePt, FePt₃ and Fe₃Pt) lay about as far below.", "In an intermetallic compound, boride, carbide or silicide of a transition metal, the gap in r²SCAN can be too wide as well as too narrow."], "caution": "Some of these results are doubtful; see the notes after them.", "values": {"formation_energy_eV_per_atom": -0.299, "energy_above_hull_meV_per_atom": 0, "cohesive_energy_eV_per_atom": 5.11, "band_gap_eV": 1.17, "gap_is_direct": false, "least_direct_gap_eV": 1.53, "density_g_per_cm3": 8.62, "volume_Å3_per_atom": 17.38, "magnetic_order": "none", "formation_energy_with_spin_orbit_eV_per_atom": -0.3, "band_gap_with_spin_orbit_eV": 1.14, "least_direct_gap_with_spin_orbit_eV": 1.43, "dimensions_of_bonding": 3, "is_polar": false, "nearest_neighbours_Å": {"Co–Sn": 2.57, "Nb–Co": 2.57}, "neighbours": {"Nb": "4 Co at 2.57 Å and 6 Sn at 2.97 Å", "Co": "4 Nb at 2.57 Å and 4 Sn at 2.57 Å", "Sn": "4 Co at 2.57 Å and 6 Nb at 2.97 Å"}, "lowest_mixture_of_other_formulas": [{"formula": "Co2NbSn", "space_group": "Fm-3m", "share_of_atoms": 0.667, "formation_energy_eV_per_atom": -0.129, "structure_is_from": "the Materials Project"}, {"formula": "Nb6Sn5", "space_group": "Immm", "share_of_atoms": 0.262, "formation_energy_eV_per_atom": -0.183, "structure_is_from": "the Materials Project"}, {"formula": "NbSn2", "space_group": "Fddd", "share_of_atoms": 0.071, "formation_energy_eV_per_atom": -0.114, "structure_is_from": "the Materials Project"}], "energy_above_that_mixture_meV_per_atom": -157}, "measured": ["The measured thermal conductivity of the lattice is about 10.8 W/(m K), at room temperature, by subtracting the carriers' share, on an annealed ingot (Yan et al., Science and Technology of Advanced Materials, 2020).", "Measured: density 8.51 g/cm³ (half-Heusler, polycrystal, 99.86% dense, spark plasma sintered, Archimedes).", "Measured: density 8.54 g/cm³ (MgAgAs type, X-ray density).", "Measured: volume 17.57 Å³/atom (diffraction).", "Measured: volume 17.53 Å³/atom (diffraction)."], "structure": {"cell": {"a": 5.93}, "sites": [["Nb", "4a", 0, 0, 0], ["Co", "4c", 0.25, 0.25, 0.25], ["Sn", "4b", 0.5, 0.5, 0.5]], "relaxed_in": "r²SCAN", "before_relaxation": {"source": "a calculated one from the Materials Project", "space_group": "F-43m", "cell": {"a": 5.943}, "sites": [["Nb", "4a", 0, 0, 0], ["Co", "4c", 0.25, 0.25, 0.25], ["Sn", "4b", 0.5, 0.5, 0.5]]}}, "notes_on_the_results": {"notes": ["The formation energy is relative to bcc Nb, ferromagnetic fcc Co (lower in r²SCAN than its usual form) and grey Sn.", "Learned potentials relaxed some other structures of this formula and put them higher, and DFT didn't calculate them, so one may still be lower.", "No moments survive from a start with parallel spins.", "The band gap is indirect, from L to X. The least direct gap lies at a point near k = (1, 0.18, 0). Here k is in the reciprocal axes of the conventional cell."]}, "run_times": {"relaxation_and_ground_state": ["r²SCAN single point, 3 runs (3 atoms): from 4 s (5×5×5 k-mesh) to 6 s (9×9×9 k-mesh) on 4 vCPUs (AMD EPYC), summing to 15 s.", "r²SCAN relaxation (3 atoms, 6×6×6 k-mesh, 6 steps): 7 s on 4 vCPUs (AMD EPYC).", "r²SCAN single point with band energies, 2 runs (3 atoms, 6×6×6 k-mesh): 5 s (bands at 22 k-points) and 6 s (bands at 47 k-points) on 4 vCPUs (AMD EPYC).", "r²SCAN+SOC single point with band energies (3 atoms, 5×5×5 k-mesh, bands at 10 k-points): 6 s on 4 vCPUs (AMD EPYC).", "Together these used 2.6 vCPU-minutes."]}}